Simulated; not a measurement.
{"formula": "Hg2UCl5", "space_group": "I4/mmm", "property": "electric field gradients and quadrupole couplings", "method": {"name": "r²SCAN+rVV10", "program": "dft", "known_error": "In our tests on 74 crystals, none a known magnet or with a U, 83 quadrupole couplings lay typically 10% from the measured ones, but small ones can be far off, and in four salts with nearly degenerate d orbitals Fe's Mössbauer splittings were mostly 1.6 to 3 times too large."}, "notes": ["The gradients are for atoms at rest. Vzz is the tensor's principal value of largest size. A coupling is the size of eQVzz/h, for the isotope's tabulated quadrupole moment Q (Stone, IAEA, INDC(NDS)-0833, 2021). A site's number counts its element's sites in the structure's order. The gradients are calculated with harder PAW data than usual, which can change the gradients at elements other than Hg by about a tenth.", "Spin–orbit coupling is left out, which can move the gradients at and beside Hg and U. In our tests it moved some heavy elements' by next to nothing, and Bi's in Bi₂Se₃ by over half.", "The gradients are those of the magnetic state, whose order, uneven filling of the orbitals or slight distortion can give a site a gradient or an asymmetry that the structure's symmetry forbids. Where it makes a site's atoms differ, the largest is given. An NQR line leaves out the hyperfine field of that order, which would split it.", "The remaining notes are on the crystal's structure and ground state.", "A partly filled 5f shell has several states in r²SCAN, and a calculation can end in one that is up to 0.1 eV per atom above the lowest, with another gap and another ranking of the magnetic orders. In our tests against measurement, r²SCAN bound uranium's fluorides and chlorides too strongly, by 0.06 to 0.24 eV per atom, and most at its highest valences.", "The ground state's moments on uranium are the spins alone, without the orbital moments that spin–orbit coupling brings. The real moments on uranium, and their order, may be quite different, or they may vanish.", "r²SCAN+rVV10 can give a metal moments that are too large, or that the real one lacks, and can choose the wrong order."], "caution": "The crystal's structure or ground state is in some doubt; see the notes after the results.", "structure": {"cell": {"a": 9.548, "c": 5.47}, "sites": [["Hg", "4d", 0, 0.5, 0.25], ["U", "2a", 0, 0, 0], ["Cl", "2b", 0, 0, 0.5], ["Cl", "8h", 0.1865, 0.1865, 0]], "relaxed_in": "r²SCAN+rVV10", "starting_structure": "a calculated one from the Alexandria database"}, "values": {"sites": {"U": {"Vzz_1e21_V_per_m2": null}, "Cl1": {"Vzz_1e21_V_per_m2": 8.65, "asymmetry": 0.0, "isotope": "35Cl", "quadrupole_coupling_size_MHz": 17.1, "highest_NQR_line_MHz": 8.54}, "Cl2": {"Vzz_1e21_V_per_m2": 2.34, "asymmetry": 0.18, "isotope": "35Cl", "quadrupole_coupling_size_MHz": 4.63, "highest_NQR_line_MHz": 2.33}}}, "ground_state": {"method": "r²SCAN+rVV10", "program": "dft", "energy_above_hull_meV_per_atom": 88, "magnetic_order": "ferromagnetic", "kind_of_order_is_decided_in_this_method": false}, "notes_on_the_results": {"notes": ["In 10²¹ V/m², Vzz comes out as +28.7 (asymmetry 0.00) at U. That isn't given as a value, since the f shell may be partly filled, and this calculation can't be relied on for which of its orbitals are filled.", "At Cl1 and Cl2, a coarser mesh of k-points may change the gradient by up to a quarter, or by 0.04 × 10²¹ V/m² where it is small.", "The remaining notes are on the crystal's structure and ground state.", "The magnetic order is undecided, since the lowest states are too close to rank with confidence.", "r²SCAN puts the filled 5f levels of uranium too high and the empty ones too low, which can close a gap, and then makes its magnetic order unreliable. Such salts are usually insulators, so the real crystal may well have a gap."]}, "run_times": {"this_property": ["r²SCAN+rVV10 single point with electric field gradients, 2 runs (8 atoms, spin-polarised, 800 eV cutoff): 2.0 min (768 k-points) and 4.0 min (2,048 k-points) on 16 vCPUs (Intel Xeon)."]}}